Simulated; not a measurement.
{"formula": "Ba2Cu3MgF14", "space_group": "P-1", "property": "electric field gradients and quadrupole couplings", "method": {"name": "r²SCAN", "program": "dft", "known_error": "In our tests on 74 crystals, none a known magnet or with a U, 83 quadrupole couplings lay typically 10% from the measured ones, but small ones can be far off, and in four salts with nearly degenerate d orbitals Fe's Mössbauer splittings were mostly 1.6 to 3 times too large."}, "notes": ["The gradients are for atoms at rest. Vzz is the tensor's principal value of largest size. A coupling is the size of eQVzz/h, for the isotope's tabulated quadrupole moment Q (Stone, IAEA, INDC(NDS)-0833, 2021). A site's number counts its element's sites in the structure's order.", "The gradients are those of the magnetic state, whose order, uneven filling of the orbitals or slight distortion can give a site a gradient or an asymmetry that the structure's symmetry forbids. Where it makes a site's atoms differ, the largest is given. An NQR line leaves out the hyperfine field of that order, which would split it.", "The remaining notes are on the crystal's structure and ground state.", "r²SCAN can choose the wrong magnetic order, or give one to a crystal that really has none."], "caution": "Some of these results are doubtful; see the notes after them.", "structure": {"cell": {"a": 5.192, "b": 7.256, "c": 14.286, "alpha": 91.52, "beta": 89.59, "gamma": 110.06}, "sites": [["Ba", "2i", 0.2489, 0.6177, 0.3792], ["Ba", "2i", 0.369, 0.6234, 0.8808], ["Cu", "1a", 0, 0, 0], ["Cu", "1b", 0, 0, 0.5], ["Cu", "2i", 0.3718, 0.7656, 0.1273], ["Cu", "2i", 0.3924, 0.77, 0.6267], ["Mg", "2i", 0.0539, 0.9865, 0.7496], ["F", "2i", 0.0103, 0.9009, 0.377], ["F", "2i", 0.0818, 0.7787, 0.2087], ["F", "2i", 0.0913, 0.7546, 0.5449], ["F", "2i", 0.1073, 0.1116, 0.1217], ["F", "2i", 0.1258, 0.6889, 0.7243], ["F", "2i", 0.1751, 0.5091, 0.0857], ["F", "2i", 0.2332, 0.8514, 0.0192], ["F", "2i", 0.3204, 0.2285, 0.2898], ["F", "2i", 0.3232, 0.5071, 0.5904], ["F", "2i", 0.3395, 0.2531, 0.9534], ["F", "2i", 0.3797, 0.1588, 0.4816], ["F", "2i", 0.391, 0.9868, 0.8359], ["F", "2i", 0.4109, 0.0232, 0.661], ["F", "2i", 0.4733, 0.3391, 0.777]], "relaxed_in": "r²SCAN", "starting_structure": "a calculated one from the Materials Project"}, "values": {"sites": {"Ba1": {"Vzz_1e21_V_per_m2": -4.59, "asymmetry": 0.96, "isotope": "137Ba", "quadrupole_coupling_size_MHz": 26.2, "highest_NQR_line_MHz": 15.0}, "Ba2": {"Vzz_1e21_V_per_m2": 2.88, "asymmetry": 0.75, "isotope": "137Ba", "quadrupole_coupling_size_MHz": 16.4, "highest_NQR_line_MHz": 8.94}, "Cu1": {"Vzz_1e21_V_per_m2": -17.1, "asymmetry": 0.23, "Vzz_axis": "at 88° to its shortest bond (to F)", "isotope": "63Cu", "quadrupole_coupling_size_MHz": 90.9, "highest_NQR_line_MHz": 45.8}, "Cu2": {"Vzz_1e21_V_per_m2": -15.7, "asymmetry": 0.47, "Vzz_axis": "towards a neighbouring F", "isotope": "63Cu", "quadrupole_coupling_size_MHz": 83.3, "highest_NQR_line_MHz": 43.1}, "Cu3": {"Vzz_1e21_V_per_m2": 2.21, "asymmetry": 0.45, "Vzz_axis": "towards a neighbouring F", "isotope": "63Cu", "quadrupole_coupling_size_MHz": 11.8, "highest_NQR_line_MHz": 6.08}, "Cu4": {"Vzz_1e21_V_per_m2": 2.47, "asymmetry": 0.9, "Vzz_axis": "towards a neighbouring F", "isotope": "63Cu", "quadrupole_coupling_size_MHz": 13.2, "highest_NQR_line_MHz": 7.41}, "Mg": {"Vzz_1e21_V_per_m2": 1.21, "asymmetry": 0.71, "isotope": "25Mg", "quadrupole_coupling_size_MHz": 5.82, "highest_NQR_line_MHz": 1.62}, "F1": {"Vzz_1e21_V_per_m2": 10.9, "asymmetry": 0.45}, "F2": {"Vzz_1e21_V_per_m2": 11.2, "asymmetry": 0.25}, "F3": {"Vzz_1e21_V_per_m2": 11.6, "asymmetry": 0.27}, "F4": {"Vzz_1e21_V_per_m2": 10.6, "asymmetry": 0.38}, "F5": {"Vzz_1e21_V_per_m2": 9.97, "asymmetry": 0.28}, "F6": {"Vzz_1e21_V_per_m2": 11.6, "asymmetry": 0.17}, "F7": {"Vzz_1e21_V_per_m2": 14.3, "asymmetry": 0.45}, "F8": {"Vzz_1e21_V_per_m2": 10.9, "asymmetry": 0.23}, "F9": {"Vzz_1e21_V_per_m2": 11.2, "asymmetry": 0.16}, "F10": {"Vzz_1e21_V_per_m2": 11.8, "asymmetry": 0.22}, "F11": {"Vzz_1e21_V_per_m2": 14.3, "asymmetry": 0.46}, "F12": {"Vzz_1e21_V_per_m2": 12.0, "asymmetry": 0.59}, "F13": {"Vzz_1e21_V_per_m2": 12.3, "asymmetry": 0.57}, "F14": {"Vzz_1e21_V_per_m2": 11.3, "asymmetry": 0.04}}}, "ground_state": {"method": "r²SCAN", "program": "dft", "energy_above_hull_meV_per_atom": 26, "magnetic_order": "antiferromagnetic"}, "notes_on_the_results": {"notes": ["By Löwdin's projections, Cu1's d orbitals hold 9.07 electrons, and dxy + dx²−y² − (dxz + dyz)/2 − dz² is −0.58, with z along the axis of Vzz; Cu2's d orbitals hold 9.04 electrons, and dxy + dx²−y² − (dxz + dyz)/2 − dz² is −0.51, with z along the axis of Vzz; Cu4's d orbitals hold 8.84 electrons, and dxy + dx²−y² − (dxz + dyz)/2 − dz² is +0.02, with z along the axis of Vzz. These counts move charge from anions to cations, so they compare only between sites with like neighbours, and to about 0.03 electron. A positive imbalance makes Vzz more positive, but uneven p orbitals, which aren't counted, often outweigh it.", "Where the asymmetry is near 1, Vzz's sign and axis say little.", "The remaining notes are on the crystal's structure and ground state.", "Started from a learned potential's guess instead, DFT relaxes the crystal into another form, with space group C2/c and 12.91 Å³ per atom, which is 5 meV per atom lower, and which the energy above the hull doesn't count.", "Without a U, the gap in r²SCAN of a compound with moments on an open d shell can be several times too narrow."]}, "run_times": {"this_property": ["r²SCAN single point with electric field gradients (80 atoms, 64 k-points, spin-polarised): 6.0 min on 16 vCPUs (AMD EPYC).", "r²SCAN single point (80 atoms, 64 k-points, spin-polarised): 11 min on 16 vCPUs (AMD EPYC).", "Together these used 4.4 vCPU-hours."]}}